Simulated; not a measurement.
{"formula": "C3H12CuN2O9S", "space_group": "P-1", "property": "Bader charges", "method": {"name": "r²SCAN+rVV10, with Bader's analysis of the density", "program": "our DFT code", "known_error": "In our tests on over 100 crystals, our DFT code's and VASP's mean charges of an element differed by 0.01 e in the median, and by about 0.3 e at most, in perchlorates, where our DFT code's match a calculation with all the electrons."}, "notes": ["Sites are numbered by element in the order of the structure's list, and are given only where an element's atoms differ by 0.05 e or more.", "A Bader charge is not an oxidation state: in a salt it's usually smaller, and in an alloy it also counts how the atoms share the space.", "Our own script averages the atoms' charges, and gives any maximum of the density on a bond between two like atoms of a non-metal or metalloid to those atoms.", "The remaining notes are on the crystal's structure and ground state.", "r²SCAN binds monovalent Cu in oxides too weakly against divalent Cu and the metal, by about 0.1 eV for each Cu atom in our test against measurement. So it makes Cu₂O unstable against CuO and Cu, though the real one is stable.", "Without a U, the gap in r²SCAN+rVV10 of a compound with moments on an open d shell can be several times too narrow.", "r²SCAN+rVV10 can choose the wrong magnetic order, or give one to a crystal that really has none."], "caution": "Some of these results are doubtful; see the notes after them.", "structure": {"cell": {"a": 6.73, "b": 7.064, "c": 12.169, "alpha": 79.24, "beta": 77.63, "gamma": 63.52}, "sites": [["N", "2i", 0.1721, 0.3818, 0.1292], ["N", "2i", 0.4352, 0.267, 0.8543], ["H", "2i", 0.1067, 0.328, 0.0806], ["H", "2i", 0.1254, 0.7076, 0.6458], ["H", "2i", 0.1402, 0.594, 0.5426], ["H", "2i", 0.1009, 0.7439, 0.2441], ["H", "2i", 0.2627, 0.2457, 0.5583], ["H", "2i", 0.2557, 0.2843, 0.193], ["H", "2i", 0.3504, 0.301, 0.4339], ["H", "2i", 0.3377, 0.9868, 0.3638], ["H", "2i", 0.3566, 0.5129, 0.2361], ["H", "2i", 0.3572, 0.4087, 0.8089], ["H", "2i", 0.3614, 0.1645, 0.8786], ["H", "2i", 0.4157, 0.7757, 0.442], ["Cu", "1a", 0, 0, 0], ["Cu", "1b", 0, 0, 0.5], ["C", "2i", 0.1588, 0.5761, 0.1062], ["C", "2i", 0.2466, 0.6483, 0.186], ["C", "2i", 0.3578, 0.7908, 0.1286], ["O", "2i", 0.0441, 0.7218, 0.5829], ["O", "2i", 0.0716, 0.6963, 0.0226], ["O", "2i", 0.1837, 0.0526, 0.6373], ["O", "2i", 0.2418, 0.9867, 0.8337], ["O", "2i", 0.2551, 0.9606, 0.07], ["O", "2i", 0.2659, 0.703, 0.738], ["O", "2i", 0.2892, 0.8741, 0.4013], ["O", "2i", 0.3219, 0.3436, 0.5103], ["O", "2i", 0.4444, 0.1683, 0.3108], ["S", "2i", 0.3087, 0.8951, 0.7257]], "relaxed_in": "r²SCAN+rVV10", "starting_structure": "a measured one from the Crystallography Open Database"}, "values": {"mean_charges_e": null}, "ground_state": {"method": "r²SCAN+rVV10", "program": "our DFT code", "energy_above_hull_meV_per_atom": 94, "magnetic_order": "ferromagnetic", "kind_of_order_is_decided_in_this_method": false}, "notes_on_the_results": {"notes": ["A run for this analysis departs from the ground state's: a moment differs by 2.00 μB. So one of the two isn't converged, or they are in different states. For that reason its figures, which follow, don't count as the crystal's values.", "Bader charges, in e, as each element's mean: N −1.33, H +0.51, Cu +1.31, C +1.01, O −1.32 and S +4.06.", "Where an element's atoms differ, their charges by site are: H1 +0.51, H2 +0.65, H3 +0.65, H4 +0.16, H5 +0.64, H6 +0.51, H7 +0.64, H8 +0.64, H9 +0.11, H10 +0.50, H11 +0.51, H12 +0.64, C1 +1.53, C2 −0.05, C3 +1.54, O1 −1.24, O2 −1.23, O3 −1.43, O4 −1.43, O5 −1.22, O6 −1.42, O7 −1.22, O8 −1.26 and O9 −1.42.", "The atoms' regions have mean volumes, in Å³, of: N 17.0, H 2.6, Cu 9.3, C 6.6, O 16.4 and S 3.6. They leave out 3% of the cell, where the density is under 0.001 electrons per bohr³.", "The remaining notes are on the crystal's structure and ground state.", "The magnetic order is undecided, since the lowest states are too close to rank with confidence."]}, "run_times": {"this_property": ["Our DFT code, r²SCAN+rVV10 single point with Bader charges (56 atoms, 96 k-points, spin-polarised): 7.8 min on 32 vCPUs (AMD EPYC)."]}}